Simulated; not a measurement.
{"formula": "ScZrTi", "space_group": "Cmcm", "property": "plasma frequency and Fermi velocity", "method": {"name": "r²SCAN", "program": "The DFT code and BoltzTraP2 26.3.1", "known_error": "In our tests on 28 metals, its plasma frequencies missed the measured ones by 13% in the median and were mostly too high, most of all in the magnets Fe and FeSn, at 1.7 and 2.6 times the measured."}, "notes": ["BoltzTraP2 interpolated the bands from 1540 irreducible k-points. The sums over the Fermi surface are at 300 K, without spin–orbit coupling. The plasma frequency is Drude's, unscreened. All electrons are taken to have one mean free path λ, which isn't calculated. Correlations that make electrons heavier are left out.", "These are the figures of the magnetic order that is given, and can change much with that order.", "The remaining notes are on the crystal's structure and ground state.", "r²SCAN can give a metal moments that are too large, or that the real one lacks, and can choose the wrong order."], "values": {"plasma_frequency_eV": 2.79, "rms_fermi_velocity_1e5_m_per_s": 2.53, "resistivity_times_mean_free_path_1e-16_ohm_m2": 17.2, "lowest_plasma_frequency_eV": 1.36, "highest_plasma_frequency_eV": 3.58, "resistivity_times_mean_free_path_along_best_axis_1e-16_ohm_m2": 10.9, "resistivity_times_mean_free_path_along_worst_axis_1e-16_ohm_m2": 74.3}, "structure": {"cell": {"a": 4.966, "b": 15.505, "c": 3.413}, "sites": [["Sc", "4c", 0, 0.2254, 0.25], ["Zr", "4c", 0, 0.5852, 0.25], ["Ti", "4c", 0, 0.9369, 0.25]], "relaxed_in": "r²SCAN", "starting_structure": "a calculated one from the Alexandria database"}, "ground_state": {"method": "r²SCAN", "program": "dft", "energy_above_hull_meV_per_atom": 78, "magnetic_order": "antiferromagnetic"}, "notes_on_the_results": {"notes": ["The plasma frequency is 3.58 eV along c, 2.94 along a and 1.36 along b, with a root mean square of 2.79. On their own k-mesh, these sums have 1.02 states per eV and atom at the Fermi level.", "The resistivity times λ is 10.9 × 10⁻¹⁶ Ω m² along c, 14.3 along a and 74.3 along b, with a harmonic mean of 17.2.", "The remaining notes are on the crystal's structure and ground state.", "The crystal's relaxation began in space group P2_1/m with 6 atoms in the primitive cell, and ended within 0.03 Å of the higher symmetry of space group Cmcm."]}, "run_times": {"this_property": ["r²SCAN single point with band energies, 9 runs (12 atoms, 336 k-points, spin-polarised): from 32 s (bands at 578 k-points) to 2.0 min (bands at 513 k-points) on 16 vCPUs, summing to 12 min.", "BoltzTraP2, band interpolation and Boltzmann transport, 4 runs (12 atoms, 30 bands): from 8 s (83 irreducible k-points) to 19 s (1,540 irreducible k-points) on 4 vCPUs (Intel Xeon), summing to 44 s.", "Together these used 3.2 vCPU-hours."]}}